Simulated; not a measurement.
{"formula": "NaSrTiF6", "space_group": "P2_12_12_1", "property": "magnetic ground state among collinear orders", "method": {"name": "r²SCAN+U (U = 1.4 eV on Ti)", "program": "dft", "known_error": "On oxides and halides with a U in our tests, it told rightly whether a magnet has a net moment or is an antiferromagnet in 158 of 184, missed measured ordered moments by 0.3 μB on average, and gave an order to 10 of 11 that really have none. Its competing phases and elements may have used any of our builds. Put on one zero, their energies agreed within 0.13 meV per atom in nine of ten, but about one magnetic run in fifty ended in another state."}, "notes": ["The moments are spins alone, and a site's is that within a sphere whose radius is about 0.4 of its atom's shortest bond.", "This is the lowest state found from 13 collinear starts.", "In our tests on five chlorides and bromides, the gap in r²SCAN with a U was up to 1.5 eV too narrow. We have tested no fluoride, whose gap may be several eV too narrow.", "A U can give moments to a compound with one d electron that really has none, as it does the metal SrVO₃, and VO₂, whose ions really pair."], "caution": "Some of these results are doubtful; see the notes after them.", "structure": {"cell": {"a": 5.454, "b": 9.525, "c": 10.226}, "sites": [["Na", "4a", 0.0498, 0.1494, 0.0825], ["Sr", "4a", 0.008, 0.6898, 0.8251], ["Ti", "4a", 0.0333, 0.4948, 0.1278], ["F", "4a", 0.1456, 0.9991, 0.5347], ["F", "4a", 0.1682, 0.8281, 0.3231], ["F", "4a", 0.2029, 0.647, 0.5914], ["F", "4a", 0.221, 0.1179, 0.2912], ["F", "4a", 0.2032, 0.5089, 0.2943], ["F", "4a", 0.2132, 0.6627, 0.0509]], "relaxed_in": "r²SCAN+U (U = 1.4 eV on Ti)", "starting_structure": "a calculated one from the Materials Project"}, "values": {"magnetic_order": "ferromagnetic", "kind_of_order_is_decided_in_this_method": false, "net_moment_μB_per_formula_unit": 1.0, "magnetisation_T": 0.088, "site_moments_μB": {"Ti": 0.71}}, "ground_state": {"method": "r²SCAN+U", "program": "dft", "energy_above_hull_meV_per_atom": 14}, "notes_on_the_results": {"notes": ["The lowest orders that were compared lie within 1 meV per magnetic atom of each other, so in this method the crystal would order only below about 10 K, if at all, unless other pairs of spins couple more strongly.", "The magnetic order is undecided, since the lowest states are too close to rank with confidence. One of them has opposed spins and no net moment, and the values are for another.", "The electrons with a U may settle in several states, and this is the lowest that a search found in this cell."]}}